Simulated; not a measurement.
{"formula": "ZnRuO4", "space_group": "P2/c", "property": "Bader charges", "method": {"name": "r²SCAN, with Bader's analysis of the density", "program": "our DFT code", "known_error": "In our tests on over 100 crystals, our DFT code's and VASP's mean charges of an element differed by 0.01 e in the median, and by about 0.3 e at most, in perchlorates, where our DFT code's match a calculation with all the electrons."}, "notes": ["Sites are numbered by element in the order of the structure's list, and are given only where an element's atoms differ by 0.05 e or more.", "A Bader charge is not an oxidation state: in a salt it's usually smaller, and in an alloy it also counts how the atoms share the space.", "Our own script averages the atoms' charges, and gives any maximum of the density on a bond between two like atoms of a non-metal or metalloid to those atoms.", "The remaining notes are on the crystal's structure and ground state.", "r²SCAN can choose the wrong magnetic order, or give one to a crystal that really has none."], "caution": "The crystal's structure or ground state is in some doubt; see the notes after the results.", "values": {"mean_charges_e": {"Zn": 1.46, "Ru": 2.24, "O": -0.93}, "charges_of_unlike_sites_e": {"O1": -0.88, "O2": -0.97}, "mean_basin_volumes_Å3": {"Zn": 8.5, "Ru": 9.5, "O": 11.4}}, "structure": {"cell": {"a": 4.575, "b": 5.546, "c": 5.027, "beta": 92.31}, "sites": [["Zn", "2e", 0, 0.1709, 0.25], ["Ru", "2f", 0.5, 0.6625, 0.25], ["O", "4g", 0.2374, 0.1314, 0.6033], ["O", "4g", 0.2838, 0.3869, 0.0706]], "relaxed_in": "r²SCAN", "starting_structure": "a calculated one from the Open Quantum Materials Database"}, "ground_state": {"method": "r²SCAN", "program": "our DFT code", "energy_above_hull_meV_per_atom": 45, "magnetic_order": "antiferromagnetic"}, "notes_on_the_results": {"notes": ["The remaining notes are on the crystal's structure and ground state.", "In its magnetic order, a distortion strains the crystal by up to 0.2% and shifts atoms by up to 0.01 Å, which is averaged out in the structure that is given.", "Without a U, the gap in r²SCAN of a compound with moments on an open d shell can be several times too narrow.", "The ground state leaves out spin–orbit coupling, which is strong on Ru, and can change or remove the moments, and with them the order and any gap."]}, "run_times": {"this_property": ["Our DFT code, r²SCAN single point with Bader charges (24 atoms, 192 k-points, spin-polarised): 61 s on 16 vCPUs (AMD EPYC)."]}}